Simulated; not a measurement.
{"formula": "AgCuF6", "space_group": "R-3", "property": "phonon spectrum", "method": {"name": "harmonic phonons by finite displacements in r²SCAN", "program": "The DFT code for the forces and phonopy 4.13 for the interpolation, with our own scripts for the force constants and sums", "known_error": "In our tests of r²SCAN on magnetic insulators, mostly with a U, the highest optical frequency at Γ, without any longitudinal shift, was typically 1% from the measured one and at worst 35% (17 crystals), and the entropy, which lacks the spins' part, up to 22% too low (4)."}, "notes": ["The force constants are from frozen waves at 4 distinct wavevectors, on a superlattice that is at least 10 Å across.", "The LO–TO splitting is from Born charges and ε∞ found by perturbation theory with PBEsol+U, on the crystal as relaxed in PBEsol+U, with a U of 5 eV on Ag and 7 eV on Cu, so the longitudinal modes and the highest frequency are less sure than the rest.", "The optical frequencies at Γ are without the shift of the longitudinal modes.", "The sums over the modes are given whether or not the crystal survives to each temperature, and leave out anharmonicity, thermal expansion and the spins' part.", "The forces are those of its calculated ferrimagnetic order at 0 K.", "An instability between the calculated wavevectors could be missed, as could a weak one to a uniform strain.", "The Debye temperature is that of a Debye spectrum with the same mean frequency, and can lie far from the usual one, which rests on the sound waves.", "The dispersion's lines are in the reciprocal axes of the conventional cell, and run from Γ up to the wave that doubles the primitive cell. A point with * is interpolated, which is least sure for the lowest branches, and can make a real mode imaginary. At ζ = 0 the longitudinal modes have their shift for that direction.", "Wavevectors q are in the reciprocal axes of the conventional cell.", "The remaining notes are on the crystal's structure and ground state.", "r²SCAN can choose the wrong magnetic order, or give one to a crystal that really has none."], "caution": "The crystal's structure or ground state is in some doubt; see the notes after the results.", "structure": {"cell": {"a": 5.027, "c": 13.683}, "sites": [["Ag", "3a", 0, 0, 0], ["Cu", "3b", 0, 0, 0.5], ["F", "18f", 0.018, 0.3742, 0.246]], "relaxed_in": "r²SCAN", "starting_structure": "a calculated one from the Alexandria database"}, "values": {"has_imaginary_modes": false, "highest_frequency_cm-1": 569, "optical_frequencies_at_gamma_cm-1": [132, 132, 180, 180, 191, 213, 214, 214, 239, 246, 280, 280, 351, 353, 353, 435, 435, 495, 508, 514, 514], "highest_longitudinal_frequency_at_gamma_cm-1": 569, "frequencies_at_zone_boundary_cm-1": {"q = (0, 1/2, 1)": [76, 77, 115, 124, 130, 160, 176, 179, 182, 212, 229, 229, 249, 254, 283, 355, 364, 381, 433, 447, 489, 508, 509, 512], "q = (1/2, 0, 1/2)": [89, 104, 117, 120, 140, 146, 153, 178, 199, 208, 234, 243, 281, 293, 296, 313, 316, 333, 474, 476, 506, 508, 538, 541], "q = (0, 0, 3/2)": [105, 105, 116, 116, 132, 152, 183, 183, 200, 200, 214, 223, 298, 300, 300, 314, 314, 316, 474, 474, 506, 506, 540, 542]}, "dispersion_cm-1": {"(ζ, 0, 0)": {"ζ = 0": [0, 0, 0, 132, 132, 180, 181, 191, 213, 214, 220, 239, 246, 280, 280, 351, 353, 357, 435, 435, 495, 508, 514, 566], "ζ = 3/8*": [66, 84, 101, 127, 136, 158, 165, 186, 192, 208, 236, 242, 255, 288, 297, 311, 339, 348, 458, 470, 505, 512, 522, 545], "ζ = 3/4*": [75, 95, 116, 129, 145, 151, 160, 185, 194, 212, 214, 236, 266, 289, 299, 314, 320, 365, 451, 471, 503, 518, 522, 538], "ζ = 9/8*": [74, 86, 108, 128, 135, 164, 171, 183, 202, 206, 213, 231, 273, 284, 297, 315, 340, 341, 457, 469, 506, 513, 520, 548], "ζ = 3/2": [76, 77, 115, 124, 130, 160, 176, 179, 182, 212, 229, 229, 249, 254, 283, 355, 364, 381, 433, 447, 489, 508, 509, 512]}, "(ζ, ζ, 0)": {"ζ = 0": [0, 0, 0, 132, 132, 180, 181, 191, 213, 214, 220, 239, 246, 280, 280, 351, 353, 357, 435, 435, 495, 508, 514, 566], "ζ = 1/6*": [49, 70, 82, 131, 135, 168, 172, 182, 196, 205, 239, 243, 252, 287, 294, 318, 330, 362, 448, 464, 505, 512, 517, 552], "ζ = 1/4*": [70, 96, 112, 125, 137, 151, 163, 174, 194, 212, 234, 245, 253, 294, 298, 300, 328, 368, 452, 472, 504, 515, 524, 536], "ζ = 1/3*": [87, 98, 112, 129, 137, 147, 160, 170, 194, 218, 225, 243, 253, 276, 287, 318, 345, 372, 451, 462, 506, 513, 515, 524], "ζ = 1/2": [76, 77, 115, 124, 130, 160, 176, 179, 182, 212, 229, 229, 249, 254, 283, 355, 364, 381, 433, 447, 489, 508, 509, 512]}, "(0, 0, ζ)": {"ζ = 0": [0, 0, 0, 132, 132, 180, 180, 195, 213, 214, 214, 242, 246, 280, 280, 351, 353, 353, 435, 435, 495, 514, 514, 569], "ζ = 3/8*": [33, 33, 43, 133, 133, 180, 180, 188, 212, 212, 214, 240, 253, 282, 282, 347, 347, 347, 442, 442, 499, 513, 513, 567], "ζ = 3/4*": [63, 63, 82, 133, 133, 176, 180, 180, 207, 207, 214, 234, 268, 287, 287, 335, 335, 338, 455, 455, 511, 511, 512, 562], "ζ = 9/8*": [88, 88, 114, 127, 127, 163, 181, 181, 202, 202, 213, 227, 286, 294, 294, 322, 322, 326, 468, 468, 508, 508, 527, 553], "ζ = 3/2": [105, 105, 116, 116, 132, 152, 183, 183, 200, 200, 214, 223, 298, 300, 300, 314, 314, 316, 474, 474, 506, 506, 540, 542]}}, "density_of_states": {"bin_width_cm-1": 40, "percent_of_modes": [0, 3, 8, 13, 11, 11, 9, 9, 8, 3, 0, 8, 12, 5, 0]}, "mean_frequency_cm-1": 281, "mean_frequency_by_element_cm-1": {"Ag": 201, "Cu": 281, "F": 294}, "debye_temperature_of_the_mean_frequency_K": 538, "widest_gap_cm-1": 52, "branch_groups": [{"branches": 18, "range_cm-1": [0, 381], "kinetic_energy_percent": {"F": 71, "Ag": 15, "Cu": 14}}, {"branches": 2, "range_cm-1": [433, 476], "kinetic_energy_percent": {"F": 93}}, {"branches": 4, "range_cm-1": [489, 569], "kinetic_energy_percent": {"F": 84, "Cu": 13}}], "zero_point_energy_meV_per_atom": 52.2, "vibrational_free_energy_meV_per_atom": {"50 K": 52, "100 K": 50, "200 K": 39, "298 K": 19, "600 K": -82, "1000 K": -272}, "vibrational_entropy_J_per_K_mol_atoms": {"50 K": 1.5, "100 K": 6.1, "200 K": 15.7, "298 K": 23.4, "600 K": 39.3, "1000 K": 51.7}, "isochoric_heat_capacity_J_per_K_mol_atoms": {"50 K": 3.6, "100 K": 10.0, "200 K": 17.7, "298 K": 21.0, "600 K": 23.8, "1000 K": 24.5}, "isochoric_specific_heat_at_298_K_J_per_g_K": 0.588, "mean_on_site_force_constant_N_per_m": {"Ag": 358, "Cu": 376, "F": 120}, "rms_displacement_along_one_axis_at_298_K_Å": {"Ag": 0.075, "Cu": 0.075, "F": 0.11}, "rms_displacement_along_one_axis_at_0_K_Å": {"Ag": 0.034, "Cu": 0.037, "F": 0.064}, "rms_displacement_by_axis_at_298_K_Å": {"Ag": {"c": 0.071, "perpendicular to c": 0.076}, "Cu": {"c": 0.071, "perpendicular to c": 0.076}, "F": {"c": 0.113, "perpendicular to c": 0.109}}}, "ground_state": {"method": "r²SCAN", "program": "dft", "energy_above_hull_meV_per_atom": 1, "magnetic_order": "ferrimagnetic"}, "notes_on_the_results": {"notes": ["The zone's boundary is listed only where a wave doubles the cell. The softest mode there has 45% of its kinetic energy on Ag, 32% on F and 23% on Cu.", "The remaining notes are on the crystal's structure and ground state.", "Without a U, the gap in r²SCAN of a compound with moments on an open d shell can be several times too narrow."]}, "run_times": {"this_property": ["r²SCAN single point (8 atoms, 6×6×6 k-mesh, spin-polarised): 20 s on 4 vCPUs (Intel Xeon).", "r²SCAN single point, 42 runs (spin-polarised): from 9 s (8 atoms, 6×6×6 k-mesh) to 48 s (16 atoms, 108 k-points) on 16 vCPUs, summing to 12 min.", "PBEsol+U single point, 2 runs (8 atoms, spin-polarised): 8 s (98 k-points) and 13 s (432 k-points) on 4 vCPUs (Intel Xeon).", "PBEsol+U relaxation (8 atoms, 98 k-points, spin-polarised, 7 steps): 10 s on 4 vCPUs (Intel Xeon).", "PBEsol+U single point with band energies, 3 runs (8 atoms, 432 k-points, spin-polarised): from 11 s (bands at 15 k-points) to 16 s (bands at 93 k-points) on 4 vCPUs (Intel Xeon), summing to 39 s.", "PBEsol+U DFPT permittivity and Born charges with their ground state (8 atoms, 6×6×6 k-mesh, further k-points of its own for the field's response, spin-polarised): 25 s on 16 vCPUs (AMD EPYC).", "phonopy, phonon spectrum and thermal properties from given force constants (8 atoms): 4 s on 4 vCPUs (Intel Xeon).", "phonopy, phonon density of states from given force constants (8 atoms): 3 s on 4 vCPUs (Intel Xeon).", "phonopy, phonon dispersion from given force constants (8 atoms): 1 s on 4 vCPUs (Intel Xeon).", "Together these used 3.4 vCPU-hours."]}}